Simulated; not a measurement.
{"formula": "LaNb7O12", "space_group": "P2_1/c", "property": "point defect", "of": {"defect": "La vacancy"}, "method": {"name": "HSE06 supercell at one k-point, with the atoms held where r²SCAN left them after a search in PBEsol, and corrected for its size", "program": "VASP 6.6.1, with our DFT code for the band gap and the permittivities, and pydefect 0.10.1 for the correction", "known_error": "This sort of defect wasn't checked systematically, but donors' levels deeper than 0.1 eV were 0.3 eV from measured ones on average, and anion vacancies' 0.5 eV."}, "notes": ["Charges from +3 to −3 were calculated, in a supercell of 80 atoms whose images lie 9.2 Å apart. There, at one mean-value k-point, away from Γ, VASP relaxed 14 defect structures with PBEsol, and then, with r²SCAN, the best at each charge that the defect held. A relaxation stops, often at its first step in the second functional, once it is predicted to gain under 4 meV more in the first or 8 meV in the second, and that gain is counted. One that runs out of steps may have up to 50 meV left. The size correction (after Kumagai and Oba) uses a static permittivity of 24 to 39 by axis."], "caution": "Some of these results are doubtful; see the notes after them.", "structure": {"cell": {"a": 10.797, "b": 9.226, "c": 10.341, "beta": 104.35}, "sites": [["La", "4e", 0.3335, 0.017, 0.0508], ["Nb", "4e", -0.0001, 0.1146, 0.8398], ["Nb", "4e", 0.1489, 0.6273, 0.9613], ["Nb", "4e", 0.1553, 0.1254, 0.6176], ["Nb", "4e", 0.2799, 0.1159, 0.4075], ["Nb", "4e", 0.2824, 0.6235, 0.2324], ["Nb", "4e", 0.4118, 0.6343, 0.0319], ["Nb", "4e", 0.419, 0.1192, 0.6846], ["O", "2a", 0, 0, 0], ["O", "2c", 0, 0, 0.5], ["O", "4e", 0.0043, 0.2323, 0.6839], ["O", "4e", 0.1363, 0.741, 0.621], ["O", "4e", 0.1388, 0.5056, 0.7839], ["O", "4e", 0.1508, 0.0089, 0.7937], ["O", "4e", 0.1508, 0.236, 0.9541], ["O", "4e", 0.2809, 0.7291, 0.4208], ["O", "4e", 0.2912, 0.2313, 0.2206], ["O", "4e", 0.4139, 0.7304, 0.6873], ["O", "4e", 0.4238, 0.2491, 0.0186], ["O", "4e", 0.4292, 0.502, 0.3562], ["O", "4e", 0.4309, 0.5007, 0.8621]], "relaxed_in": "r²SCAN", "starting_structure": "a calculated one from the Materials Project"}, "values": {"host_band_gap_eV": 1.21, "stable_charges": null, "transition_levels": [{"charges": "0/-1", "above_valence_band_eV": null, "below_conduction_band_eV": null}, {"charges": "-1/-2", "above_valence_band_eV": null, "below_conduction_band_eV": null}, {"charges": "-2/-3", "above_valence_band_eV": null, "below_conduction_band_eV": null}]}, "ground_state": {"method": "r²SCAN", "program": "our DFT code", "energy_above_hull_meV_per_atom": 0, "magnetic_order": "none"}, "notes_on_the_results": {"notes": ["VASP then ran HSE06 on two of the defect's structures and on the perfect cell, with the atoms held. Those are the states that were stable in r²SCAN or might become so, and the hybrid hasn't tested any other charge. The valence-band top is the perfect cell's highest level, moved by r²SCAN's step from its k-point to the true top, and the gap of 1.2 eV is HSE06's by our DFT code.", "A carrier is widely spread in the hybrid. In so small a cell its exchange with itself and the size correction then make its level too deep, so that isn't settled. In our tests such acceptors came out 0.15 to 0.35 eV deeper than measured.", "As the Fermi level rises through the gap, the defect's charge seems to go from 0 to −1, then −2, then −3. (0/−1) isn't settled: at a charge of 0, a further hole may well be held like the one before it, but this method can't show by how much. (−1/−2) isn't settled: at a charge of −1, a further hole may well be held like the one before it, but this method can't show by how much. (−2/−3) isn't settled, and came out 0.23 eV above the valence-band top and 0.97 eV below the conduction-band bottom. It isn't known whether the defect can turn positive.", "Counting from the valence-band top, the study from r²SCAN's energies, in the same gap, has (0/−1) not settled; (−1/−2) not settled; (−2/−3) not settled. Not all of that study's levels are settled.", "At a charge of −2, with one unpaired electron and 40% of the atoms' spin on five Nb, its 8 nearest O (at first 2.41 to 2.89 Å away) move about 0.2 Å outwards. At a charge of −3, its 8 nearest O (at first 2.41 to 2.89 Å away) move about 0.15 Å outwards.", "At a charge of −2 a carrier has a wide orbital, which in so small a cell gains up to 0.13 eV too much by exchange with itself, so it may be bound that much less.", "Not every starting structure settled in the search for a distortion that traps a hole at a charge of −3, so a lower state at a charge of −2 may have been missed.", "The study in r²SCAN has these doubts, which the hybrid hasn't tested. Two or more of the vacancy's holes can bond the anions around it in many ways, and the search began from few of those. In our tests on cations' vacancies a wider one lowered some states by over 1 eV, and changed the stable charges of 25 of 38, mostly by adding a positive one low in the gap. So at the charges that hold that many holes the energy may be too high, and a stable charge or a level may be missing or wrong.", "The remaining notes are on the crystal's structure and ground state.", "At its size, the gap in r²SCAN is typically 20 to 40% too narrow, by our tests, and can be under half the real one."]}, "run_times": {"this_property": ["Our DFT code, r²SCAN single point (80 atoms, 12 k-points): 94 s on 4 vCPUs (Intel Xeon Platinum 8488C).", "Our DFT code, HSE06 single point (80 atoms, 6 k-points): 5.6 min on 32 vCPUs (AMD EPYC).", "Our DFT code, r²SCAN single point with band energies (80 atoms, 24 k-points, bands at 4 k-points): 76 s on 4 vCPUs (Intel Xeon 6975P-C).", "Our DFT code, r²SCAN DFPT Γ-point phonons, permittivity and Born charges with their ground state (80 atoms, 36 k-points, further k-points of its own for the field's response): 46 s on one H100 GPU.", "pydefect, finite-size charge corrections, 17 runs: 2 to 3 s each on 4 vCPUs (Intel Xeon), summing to 35 s.", "Its runs, timed or not, include those on the perfect crystal, and the semilocal search for the defect's structures."]}}